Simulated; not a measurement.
{"reaction": "SiH2(C2H4) → SiH2 + C2H4", "what": "Loss of C2H4 from (ethylene)dihydridosilicon as a neutral molecule, in the gas", "ligands": {"C2H4": "ethylene"}, "about": "Each species is calculated as one uncharged molecule in vacuum, in its lowest form found, whatever its form in a real solid, liquid or vapour. Molecules are chosen to fill series, and some have never been made.", "series": ["Loss of C2H4 from MH2(C2H4) as a neutral molecule, in the gas", "Loss of L from SiH2L as a neutral molecule, in the gas"], "method": {"program": "The DFT code, in Gaussian basis sets, with all electrons and scalar relativity (X2C).", "structures": "Shapes, conformers and spins were searched with the learned potential OrbMol-v2. The lowest few of each spin were then relaxed in PBE0-D3(BJ), which also gave the harmonic vibrations. That used x2c-TZVPPall on C and H, and the energies' basis on other atoms.", "energies": "Single points on those structures, each with a search for lower electronic states, in x2c-TZVPPall (quadruple zeta from K on) with added diffuse functions, and with no counterpoise correction. Open shells are unrestricted, and so is a singlet where that lowers it. Each species has the spin that is lowest in ωB97M-V, which is the main method. ωB97M(2) is a double hybrid.", "CCSD(T)": "On restricted Hartree–Fock orbitals, in x2c-TZVPPall, plus MP2's change on going to x2c-QZVPPall with added diffuse functions. Hf to Hg instead have cc-pwCVTZ-PP and cc-pwCVQZ-PP, with core potentials. The valence is correlated, with any shells just under it, and the rest is frozen. It isn't extrapolated to a complete basis.", "thermal_terms": "An ideal gas at 1 bar, of rigid rotors with PBE0-D3(BJ)'s unscaled harmonic vibrations. The entropy of modes under about 100 cm⁻¹ is damped by Grimme's formula. Only one conformer counts, so entropies and free energies of floppy molecules are rough. All the methods share these terms, and the spin–orbit shift.", "charges_and_bond_orders": "Intrinsic charges and spin populations come from the DFT code's own form of intrinsic atomic orbitals, and bond orders are Wiberg–Mayer indices in similar orbitals.", "spin_orbit_coupling": "Only degenerate radicals' first-order lowering is counted, from their PBE0 orbitals, or for a free atom from the DFT code's built-in PBE atom."}, "check_against_measurements": "This reaction counts as unchecked, as the check had too few cases like it. On 25 measured binding enthalpies of neutral ligands (mostly CO on transition metals, and amines and ethers on group 13), ωB97M-V is off by a mean of 13 kJ/mol (12%), and misses the marks that were set beforehand.", "check_of_the_search": "Of 139 random reactions that were searched again, with 2.5 times the effort and other random starts, 0 of 263 species and 2 of 32 saddles came out over 4 kJ/mol lower. The largest fall in a barrier was 41 kJ/mol (13%). The reaction enthalpies moved by a mean of 0.1 kJ/mol (0.04%). That leaves out 1 whose repeat hadn't ended.", "products_less_reactants": {"enthalpy_at_298_K_kJ_per_mol": {"ωB97M-V": 191.2, "PBE0-D3(BJ)": 218.3, "r²SCAN-D4": 220.8, "ωB97M(2)": 192.5, "CCSD(T)": 184.6}, "agreement": "The 5 values agree on its sign. They span 36 kJ/mol, or 19% of ωB97M-V's.", "its_parts_kJ_per_mol": {"ωB97M-V electronic energy": 201.9, "spin–orbit shift": 0.0, "PBE0-D3(BJ) zero-point energy": -17.8, "heating to 298 K": 7.0}, "PBE0-D3(BJ)_entropy_at_298_K_J_per_mol_K": 160, "ωB97M-V_Gibbs_energy_at_1_bar_kJ_per_mol": {"298 K": 143, "500 K": 111, "700 K": 80}, "D3(BJ)_dispersion's_part_of_PBE0's_value_kJ_per_mol": 5.9}, "the_broken_bond_in_PBE0-D3(BJ)": {"ligand": "C2H4", "binds": "by 2 of its 2 possible donor atoms", "distances_Å": {"Si–C": [1.847, 1.847]}, "sum_of_those_bonds'_orders": 1.86, "ligand's_intrinsic_charge_e": -0.48, "ligand's_Bader_charge_e": -1.23, "electronic_energy_to_part_the_unrelaxed_fragments_kJ_per_mol": 422, "their_relaxation_afterwards_kJ_per_mol": {"the rest": -28, "the ligand": -167}}, "ceilings_on_the_rate": {"method": "A rough ceiling, as no path was searched: the equilibrium constant, times the rate at which the two products would rejoin if every collision of hard spheres 5 Å across did so, and at most kT/h. A barrier to rejoining, a change of spin or the need to line up makes the real rate lower, perhaps by powers of ten. It's the forward rate alone, in the high-pressure limit, so a small molecule at a reactor's pressure can be far slower, and a surface far faster. The rates aren't checked against measurements, and an error of 10 kJ/mol changes one 8-fold at 300 °C. The methods share their entropies, whose error can be tenfold too, and isn't in the spread.", "200 °C": {"log10_of_the_rate_per_s": {"ωB97M-V": -2.7, "PBE0-D3(BJ)": -5.7, "r²SCAN-D4": -6.0, "ωB97M(2)": -2.9, "CCSD(T)": -2.0}, "spread_across_methods_in_powers_of_ten": 4.0, "in_ωB97M-V": {"set_by": "the products' parting", "ΔH_kJ_per_mol": 191, "log10_of_the_prefactor_of_exp(−ΔH/RT)_per_s": 18.3}}, "300 °C": {"log10_of_the_rate_per_s": {"ωB97M-V": 0.9, "PBE0-D3(BJ)": -1.6, "r²SCAN-D4": -1.8, "ωB97M(2)": 0.8, "CCSD(T)": 1.5}, "spread_across_methods_in_powers_of_ten": 3.3, "in_ωB97M-V": {"set_by": "the products' parting", "ΔH_kJ_per_mol": 190, "log10_of_the_prefactor_of_exp(−ΔH/RT)_per_s": 18.2}}, "400 °C": {"log10_of_the_rate_per_s": {"ωB97M-V": 3.4, "PBE0-D3(BJ)": 1.3, "r²SCAN-D4": 1.1, "ωB97M(2)": 3.3, "CCSD(T)": 3.9}, "spread_across_methods_in_powers_of_ten": 2.8, "in_ωB97M-V": {"set_by": "the products' parting", "ΔH_kJ_per_mol": 188, "log10_of_the_prefactor_of_exp(−ΔH/RT)_per_s": 18.0}}}, "species": [{"species": "SiH2(C2H4)", "name": "(ethylene)dihydridosilicon", "formula": "C2H6Si", "spin": "singlet", "starts_relaxed": {"by the learned potential": 40, "by DFT, until clearly higher": 1}, "in_PBE0-D3(BJ)": {"bonds_to_the_centre": [{"ligand": "H", "count": 2, "distances_Å": {"Si–H": 1.477}, "bond_order": 0.96, "relaxed_force_constant_N_per_m": 293, "ligand's_intrinsic_charge_e": -0.11}, {"ligand": "C2H4", "count": 1, "binds": "by 2 of its 2 possible donor atoms", "distances_Å": {"Si–C": [1.847, 1.847]}, "sum_of_those_bonds'_orders": 1.86, "ligand's_intrinsic_charge_e": -0.48}], "angles_degrees": {"C2H4–Si–H": [123], "H–Si–H": [115]}, "centre's_charge_e": {"intrinsic": 0.69, "Bader": 2.58}, "dipole_moment_D": 0.1, "highest_filled_level_eV": -6.91, "orbital_gap_eV": 6.81, "zero_point_energy_kJ_per_mol": 182.4, "entropy_at_298_K_J_per_mol_K": 266, "strongest_harmonic_infrared_bands_[cm⁻¹,km/mol]": [[699, 61], [903, 90], [1027, 44], [2250, 58], [2271, 92]], "atoms_Å": "Si 0.000 0.000 0.000; H -1.362 -0.281 0.498; H 1.087 -0.613 0.790; C 0.323 1.572 -0.915; C 0.258 0.312 -1.802; H 1.295 2.045 -0.824; H -0.481 2.288 -1.036; H 1.187 0.000 -2.264; H -0.589 0.243 -2.477"}}, {"species": "SiH2", "name": "silylene", "formula": "H2Si", "spin": "singlet", "spins_tried": ["singlet", "triplet"], "starts_relaxed": {"by the learned potential": 14, "by DFT, until clearly higher": 6}, "in_PBE0-D3(BJ)": {"bonds_to_the_centre": [{"ligand": "H", "count": 2, "distances_Å": {"Si–H": 1.525}, "bond_order": 0.98, "relaxed_force_constant_N_per_m": 239, "ligand's_intrinsic_charge_e": -0.12}], "angles_degrees": {"H–Si–H": [91]}, "centre's_charge_e": {"intrinsic": 0.23, "Bader": 1.36}, "dipole_moment_D": 0.16, "highest_filled_level_eV": -6.89, "orbital_gap_eV": 3.77, "zero_point_energy_kJ_per_mol": 30.5, "entropy_at_298_K_J_per_mol_K": 208, "strongest_harmonic_infrared_bands_[cm⁻¹,km/mol]": [[1009, 74], [2042, 479]], "atoms_Å": "Si 0.000 0.000 0.000; H -1.239 -0.856 0.246; H 0.580 -1.053 -0.939"}}, {"species": "C2H4", "name": "ethylene", "formula": "C2H4", "smiles": "C=C", "spin": "singlet"}], "run_times": ["search over shapes, conformers and spins, with the learned potential OrbMol-v2, 3 runs (3 to 9 atoms): 11 to 38 s each on 4 vCPUs (AMD EPYC).", "PBE0-D3(BJ) relaxations and vibrations, in the DFT code, 3 runs (3 to 9 atoms): 10 to 42 s each on 4 vCPUs (AMD EPYC, Intel Xeon).", "single points in four functionals, with PBE0's charges and bond orders, in the DFT code, 3 runs (3 to 9 atoms): 11 to 52 s each on 4 vCPUs (AMD EPYC).", "CCSD(T) in a triple-zeta basis, and MP2 in a quadruple-zeta one, in the DFT code (9 atoms): 16 s on 8 vCPUs (AMD EPYC).", "CCSD(T) in a triple-zeta basis, and MP2 in a quadruple-zeta one, in the DFT code, 2 runs (3 to 6 atoms): 5 s each on 4 vCPUs (AMD EPYC).", "PBE0-D3(BJ) single points of the two unrelaxed fragments, in the DFT code (3 atoms): 12 s on 4 vCPUs (AMD EPYC)."]}